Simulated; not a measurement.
{"series": "surface segregation, as the dopant changes (its sublattice: anion sites; crystal: AlN; face: (0001)-2×2 with metal adatoms; cover: none)", "what_changes": "the dopant", "about": "These values are gathered from the members' own records, and the series may have further members that aren't given here. A pair of members is compared in the methods that have both. The methods disagree on it if two put it in opposite orders, each by more than any stated margin, and it's otherwise too close to tell if one is within that margin. Signs are counted likewise. A percentage is null where the mean size is within the margin. Agreement between methods doesn't show that they're right.", "quantities": [{"quantity": "the segregation energy from a deep layer to the lowest site in the outermost layer of the atoms that it replaces, with any cover left in place, in eV", "methods_and_checks": ["Plane-wave PAW DFT on slabs in VASP 6.6.1, with no zero-point terms. The structures were relaxed with r²SCAN+rVV10, and any other method is a single point on those. This sort of step missed our check against measurements. Against 6 measured segregation enthalpies on Si(001) and Ge(001), r²SCAN+rVV10 was off by 0.29 eV on average (53% of their mean size), and too low in 4. On the same structures the error was 0.30 eV (53%) in HSE06-D3(BJ), 0.26 eV (47%) in rev-vdW-DF2, 0.28 eV (51%) in RPBE. Of 9 differences over 0.3 eV between those cases, r²SCAN+rVV10 had the right sign in 8, and was off by 0.39 eV (72%) on average. The references are all one laboratory's, from growth that may not have reached equilibrium, and no compound was checked. These checks, and any counts of repeated searches, are from calculations in our DFT code, another code. On our DFT code's structures for 81 cases, VASP's barriers and energies differed from that code's by a mean 0.016 eV in r²SCAN+rVV10 (1.4% of their mean size), by 0.009 eV or less in HSE06-D3(BJ) and RPBE (under 1%), and by 0.031 eV in rev-vdW-DF2 (3%). In the 38 quickest of 64 cases that were repeated whole, r²SCAN+rVV10's values differed by a median 0.013 eV (1%). But three of those searches ended with another path or site, and had values up to fourfold, or 1.5 eV, apart. RPBE has no dispersion term, so can put a state that dispersion binds, as it does a large adsorbed molecule, far too high. The methods' agreement is therefore also counted without it. "], "members": [{"member": "As", "note": "Its own record lists a doubt.", "r²SCAN+rVV10": -2.88, "HSE06-D3(BJ)": -2.69, "rev-vdW-DF2": -2.7, "RPBE": -2.83}, {"member": "P", "note": "Its own record lists a doubt.", "r²SCAN+rVV10": -2.18, "HSE06-D3(BJ)": -2.0, "rev-vdW-DF2": -2.01, "RPBE": -2.07}, {"member": "Sb", "note": "Its own record lists a doubt.", "r²SCAN+rVV10": -8.15, "HSE06-D3(BJ)": -7.62, "rev-vdW-DF2": -7.93, "RPBE": -8.6}], "agreement": {"margin": 0.03, "all methods but RPBE": {"on_each_member's_sign": {"agree": 3, "disagree": 0}, "on_each_pair's_order": {"agree": 3, "disagree": 0}}, "all methods": {"on_each_member's_sign": {"agree": 3, "disagree": 0}, "on_each_pair's_order": {"agree": 3, "disagree": 0}}, "HSE06-D3(BJ) against r²SCAN+rVV10": {"on_each_member's_sign": {"agree": 3, "disagree": 0}, "on_each_pair's_order": {"agree": 3, "disagree": 0}, "mean_difference": 0.3, "mean_absolute_difference_as_percent_of_the_mean_size": 6.8, "mean_absolute_difference_in_changes_between_members_as_percent_of_their_mean_size": 5.9}, "rev-vdW-DF2 against r²SCAN+rVV10": {"on_each_member's_sign": {"agree": 3, "disagree": 0}, "on_each_pair's_order": {"agree": 3, "disagree": 0}, "mean_difference": 0.19, "mean_absolute_difference_as_percent_of_the_mean_size": 4.3, "mean_absolute_difference_in_changes_between_members_as_percent_of_their_mean_size": 0.8}, "RPBE against r²SCAN+rVV10": {"on_each_member's_sign": {"agree": 3, "disagree": 0}, "on_each_pair's_order": {"agree": 3, "disagree": 0}, "mean_difference": -0.0967, "mean_absolute_difference_as_percent_of_the_mean_size": 4.6, "mean_absolute_difference_in_changes_between_members_as_percent_of_their_mean_size": 9.4}}}, {"quantity": "the segregation energy from a deep layer to the lowest site in the second outermost layer of the atoms that it replaces, with any cover left in place, in eV", "methods_and_checks": ["Plane-wave PAW DFT on slabs in VASP 6.6.1, with no zero-point terms. The structures were relaxed with r²SCAN+rVV10, and any other method is a single point on those. This sort of step missed our check against measurements. Against 6 measured segregation enthalpies on Si(001) and Ge(001), r²SCAN+rVV10 was off by 0.29 eV on average (53% of their mean size), and too low in 4. On the same structures the error was 0.30 eV (53%) in HSE06-D3(BJ), 0.26 eV (47%) in rev-vdW-DF2, 0.28 eV (51%) in RPBE. Of 9 differences over 0.3 eV between those cases, r²SCAN+rVV10 had the right sign in 8, and was off by 0.39 eV (72%) on average. The references are all one laboratory's, from growth that may not have reached equilibrium, and no compound was checked. These checks, and any counts of repeated searches, are from calculations in our DFT code, another code. On our DFT code's structures for 81 cases, VASP's barriers and energies differed from that code's by a mean 0.016 eV in r²SCAN+rVV10 (1.4% of their mean size), by 0.009 eV or less in HSE06-D3(BJ) and RPBE (under 1%), and by 0.031 eV in rev-vdW-DF2 (3%). In the 38 quickest of 64 cases that were repeated whole, r²SCAN+rVV10's values differed by a median 0.013 eV (1%). But three of those searches ended with another path or site, and had values up to fourfold, or 1.5 eV, apart. RPBE has no dispersion term, so can put a state that dispersion binds, as it does a large adsorbed molecule, far too high. The methods' agreement is therefore also counted without it. "], "members": [{"member": "As", "note": "Its own record lists a doubt.", "r²SCAN+rVV10": -0.73, "HSE06-D3(BJ)": -0.73, "rev-vdW-DF2": -0.69, "RPBE": -0.72}, {"member": "P", "note": "Its own record lists a doubt.", "r²SCAN+rVV10": -0.62, "HSE06-D3(BJ)": -0.62, "rev-vdW-DF2": -0.57, "RPBE": -0.6}, {"member": "Sb", "note": "Its own record lists a doubt.", "r²SCAN+rVV10": -1.12, "HSE06-D3(BJ)": -1.09, "rev-vdW-DF2": -1.07, "RPBE": -1.12}], "agreement": {"margin": 0.03, "all methods but RPBE": {"on_each_member's_sign": {"agree": 3, "disagree": 0}, "on_each_pair's_order": {"agree": 3, "disagree": 0}}, "all methods": {"on_each_member's_sign": {"agree": 3, "disagree": 0}, "on_each_pair's_order": {"agree": 3, "disagree": 0}}, "HSE06-D3(BJ) against r²SCAN+rVV10": {"on_each_member's_sign": {"agree": 3, "disagree": 0}, "on_each_pair's_order": {"agree": 3, "disagree": 0}, "mean_difference": 0.01, "mean_absolute_difference_as_percent_of_the_mean_size": 1.2, "mean_absolute_difference_in_changes_between_members_as_percent_of_their_mean_size": 6.0}, "rev-vdW-DF2 against r²SCAN+rVV10": {"on_each_member's_sign": {"agree": 3, "disagree": 0}, "on_each_pair's_order": {"agree": 3, "disagree": 0}, "mean_difference": 0.0467, "mean_absolute_difference_as_percent_of_the_mean_size": 5.7, "mean_absolute_difference_in_changes_between_members_as_percent_of_their_mean_size": 2.0}, "RPBE against r²SCAN+rVV10": {"on_each_member's_sign": {"agree": 3, "disagree": 0}, "on_each_pair's_order": {"agree": 3, "disagree": 0}, "mean_difference": 0.01, "mean_absolute_difference_as_percent_of_the_mean_size": 1.2, "mean_absolute_difference_in_changes_between_members_as_percent_of_their_mean_size": 4.0}}}]}